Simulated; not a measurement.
{"formula": "Cs5PaO6", "space_group": "C2/m", "property": "magnetic ground state among collinear orders", "method": {"name": "r²SCAN+rVV10", "program": "dft", "known_error": "On oxides and halides that come out as metals without a U in our tests, it told rightly whether a magnet has a net moment or is an antiferromagnet in 25 of 44, and gave moments to 32 of 38 that have no magnetic order. Its competing phases and elements may have used any of our builds. Put on one zero, their energies agreed within 0.13 meV per atom in nine of ten, but about one magnetic run in fifty ended in another state."}, "notes": ["The moments are spins alone, and a site's is that within a sphere whose radius is about 0.4 of its atom's shortest bond.", "A label such as O1 counts that element's sites, in the structure's order.", "The values with spin–orbit coupling rest on a further run, with no atom moved and the spins started along c. All the others leave it out.", "Few compounds of Pa have been made, so a missing competing phase is likelier than usual.", "Without a U, r²SCAN+rVV10 can turn an insulating oxide or halide with moments into a metal.", "r²SCAN+rVV10 can give a metal moments that are too large, or that the real one lacks, and can choose the wrong order."], "caution": "Some of these results are doubtful; see the notes after them.", "values": {"magnetic_order": "ferromagnetic", "kind_of_order_is_decided_in_this_method": true, "net_moment_μB_per_formula_unit": 2.0, "magnetisation_T": 0.082, "site_moments_μB": {"Pa": 0.16, "O1": 0.27, "O2": 0.28}, "spin_polarisation_at_fermi_level_percent": -100, "whole_band_gap_of_the_insulating_spin_eV": 3.76, "with_spin_orbit": {"sizes_of_spin_moments_μB": {"Pa": 0.16, "O": 0.23}, "net_spin_moment_μB_per_formula_unit": 1.67}, "without_it_on_the_same_k_points": {"sizes_of_spin_moments_μB": {"Pa": 0.16, "O": 0.28}, "net_spin_moment_μB_per_formula_unit": 2.0}, "list_of_orders": [{"order": "parallel spins", "energy_meV_per_magnetic_atom": 0}, {"order": "spins opposed in none of the Pa–Pa pairs at 6.93 Å, half at 7.07 Å and none at 7.12 Å", "energy_meV_per_magnetic_atom": 7.1}, {"order": "spins opposed in none of the Pa–Pa pairs at 6.93 Å, all at 7.07 Å and none at 7.12 Å", "energy_meV_per_magnetic_atom": 16.2}, {"order": "spins opposed in all of the Pa–Pa pairs at 6.93 Å, half at 7.07 Å and all at 7.12 Å", "energy_meV_per_magnetic_atom": 20}]}, "structure": {"cell": {"a": 7.122, "b": 12.219, "c": 6.93, "beta": 109.7}, "sites": [["Cs", "2a", 0, 0, 0], ["Cs", "4g", 0, 0.3279, 0], ["Cs", "4h", 0, 0.1655, 0.5], ["Pa", "2d", 0, 0.5, 0.5], ["O", "4i", 0.3281, 0, 0.6985], ["O", "8j", 0.1841, 0.3789, 0.6913]], "relaxed_in": "r²SCAN+rVV10", "starting_structure": "a calculated one from the Alexandria database"}, "ground_state": {"method": "r²SCAN+rVV10", "program": "dft", "energy_above_hull_meV_per_atom": 51}, "notes_on_the_results": {"notes": ["By their coarse meshes of k-points, the list's energies can be several meV off.", "The polarisation is averaged over about 0.1 eV, and is negative since it favours the minority spin.", "This is the lowest state found from eight collinear starts. The list's distances and energies, per Pa, are from rougher runs with fewer k-points, on the structure relaxed from parallel spins. With the two compared states relaxed and with the full k-points, the best other state (spins opposed in all of the pairs at 6.93 Å, none at 7.07 Å and none at 7.12 Å) lies 4.4 meV per Pa higher. The list leaves out further states, from +22 up.", "It is a half-metal, with its gap in the majority spin.", "Spin–orbit coupling takes the ground state's density of states at the Fermi level from 0.55 to 0.29 per eV per atom. So large a change may come from a sharp peak, and is then unreliable."]}}